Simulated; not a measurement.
{"formula": "BaTe2", "space_group": "I4/mcm", "property": "quasiparticle band gap", "method": {"name": "G₀W₀ from r²SCAN, without phonons or spin–orbit coupling, but for the values that name the coupling", "program": "dft", "known_error": "In our tests on 16 semiconductors with heavy atoms, none an oxide, G₀W₀ from r²SCAN missed the measured band gap by 0.2 eV on average without spin–orbit coupling, and by 0.13 with it."}, "notes": ["For the gap with spin–orbit coupling, each band edge is moved as the coupling moves it in r²SCAN.", "The DFT code gives the quasiparticle levels, and our own scripts extrapolate them in plane waves and k-points and interpolate them onto a denser mesh of k-points.", "Coordinates of k are in the reciprocal axes of the conventional cell."], "caution": "The crystal's structure or ground state is in some doubt; see the notes after the results.", "values": {"band_gap_eV": 1.57, "gap_type": "indirect", "valence_top_at": "zone-boundary point k = (0, 0, 1)", "conduction_bottom_at": "near k = (0.29, 0.25, 0.04)", "least_direct_gap_eV": 2.36, "least_direct_gap_at": "near k = (0.23, 0.23, 0)", "numerical_error_eV": 0.06, "quasiparticle_weight_at_valence_top": 0.77, "quasiparticle_weight_at_conduction_bottom": 0.78, "gap_between_the_same_states_in_r²SCAN_eV": 0.75, "gap_between_the_same_states_with_bare_exchange_eV": 5.9, "band_gap_with_spin_orbit_eV": 1.52, "least_direct_gap_with_spin_orbit_eV": 2.28}, "structure": {"cell": {"a": 7.204, "c": 8.925}, "sites": [["Ba", "4a", 0, 0, 0.25], ["Te", "8h", 0.1368, 0.6368, 0]], "relaxed_in": "r²SCAN+rVV10", "starting_structure": "a calculated one from the Materials Project"}, "ground_state": {"method": "r²SCAN+rVV10", "program": "dft", "energy_above_hull_meV_per_atom": 0, "band_gap_eV": 0.73, "band_gap_with_spin_orbit_eV": 0.68, "magnetic_order": "none"}, "notes_on_the_results": {"notes": ["G₀W₀ starts from r²SCAN without rVV10, whose gap on this structure is 0.75 eV.", "On 64 k-points, with the screening and the empty bands cut off at 100 eV, G₀W₀'s gap is an unconverged 1.50 eV. Extrapolating the mesh, from 32 and 64 points, changes that by +0.01 eV. Extrapolating the basis, by runs with harder PAW files and cutoffs of up to 260 eV on a coarser mesh, and by a remainder that is fitted to higher cutoffs in small cells, changes it by +0.06 eV. An edge lies between the mesh's points, where the correction is interpolated. The numerical error is about ±0.06 eV, mostly from the basis.", "The remaining notes are on the crystal's structure and ground state.", "Learned potentials relaxed some other structures of this formula and put them higher, and DFT didn't calculate them, so one may still be lower."]}, "run_times": {"this_property": ["G₀W₀@r²SCAN quasiparticle energies with their ground state, 4 runs (6 atoms): from 7 s (4 k-points, 568 bands, 100 eV screening cutoff) to 31 s (4 k-points, 1,157 bands, 165 eV screening cutoff) on 4 vCPUs (AMD EPYC), summing to 80 s.", "G₀W₀@r²SCAN quasiparticle energies with their ground state, 2 runs (6 atoms): 15 s (4×4×4 k-mesh, 568 bands, 100 eV screening cutoff) and 42 s (4 k-points, 2,247 bands, 260 eV screening cutoff) on 16 vCPUs (AMD EPYC).", "r²SCAN single point, 2 runs (6 atoms): 7 s (75 k-points) and 7 s (192 k-points) on 4 vCPUs (AMD EPYC).", "r²SCAN single point with band energies, 2 runs (6 atoms, 5×5×5 k-mesh): 7 s (bands at 11 k-points) and 12 s (bands at 59 k-points) on 4 vCPUs (AMD EPYC).", "r²SCAN+SOC single point with band energies (6 atoms, 75 k-points, with a search for the band edges over many further k-points): 47 s on 4 vCPUs (Intel Xeon 6975P-C).", "r²SCAN single point with band energies (6 atoms, 5×5×5 k-mesh, bands at 1 k-point): 7 s on 4 vCPUs (Intel Xeon 6975P-C).", "r²SCAN+rVV10 single point with band energies (6 atoms, 5×5×5 k-mesh, bands at 2 k-points): 7 s on 4 vCPUs (Intel Xeon 6975P-C).", "Together these used 27 vCPU-minutes."]}}